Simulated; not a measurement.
{"formula": "FePt", "space_group": "P4/mmm", "property": "sound speeds, the Debye temperature, and rough estimates of the thermal conductivity", "method": {"name": "Christoffel's equation for sound, starting from the crystal as relaxed in revPBE", "program": "dft", "run_in": "revPBE", "by_quantity": ["Debye temperature, longitudinal speed of sound, transverse speed of sound: revPBE, from the elastic constants"], "in_general": "The elastic constants, from strained cells in the ground state's own method, give the speeds and the Debye temperature. Cahill's model gives the conductivity of a glass, and Slack's formula a rough one for the crystal, with no scattering calculated and the anharmonicity guessed from Poisson's ratio. In our test on 51 measured crystals, with r²SCAN's elastic constants, Slack's was typically off by a factor of 2.6, either way. The ground state's own program gives the stresses. Our own scripts fit the elastic constants to them, and apply the published formulas."}, "structure": {"cell": {"a": 2.747, "c": 3.785}, "sites": [["Fe", "1a", 0, 0, 0], ["Pt", "1d", 0.5, 0.5, 0.5]], "relaxed_in": "revPBE", "starting_structure": "a measured one from the Crystallography Open Database"}, "values": {"longitudinal_sound_speed_of_a_polycrystal_in_km/s": 4.58, "shear_sound_speed_of_a_polycrystal_in_km/s": 2.44, "Debye_mean_of_the_sound_speeds_in_km/s": 2.7, "highest_sound_speed_in_any_direction_in_km/s": 4.9, "lowest_sound_speed_in_any_direction_in_km/s": 1.84, "acoustic_impedance_of_a_polycrystal_in_MRayl": 66.9, "Debye_temperature_from_the_elastic_constants_in_K": 332, "least_lattice_thermal_conductivity_at_300_K_by_Cahill's_model_in_W/(m_K)": 0.82, "lattice_thermal_conductivity_at_300_K_by_Slack's_formula_in_W/(m_K)": null}, "notes_on_the_results": {"notes": ["Sound, from the elastic constants by the DFT code's revPBE: in a polycrystal 4.58 km/s lengthwise and 2.44 in shear, from a bulk modulus of 191 GPa, a shear modulus of 87.1 GPa and a density of 14.59 g/cm³. Its acoustic impedance is 66.9 MRayl.", "The three waves' speeds in km/s are 4.90, 2.66 and 1.84 along a; 4.43, 2.66 and 2.66 along c. Over all directions they range from 1.84 to 4.90.", "Debye temperature: 332 K, from a mean speed of 2.70 km/s, which is over the single crystal's directions and weights the slowest waves most.", "Cahill's model gives 0.82 W/(m K) at 300 K for the conductivity that its lattice would have as a glass, which is roughly the least that it could have.", "In revPBE it is a metal, whose electrons carry and scatter heat, so Slack's estimate is left out."]}, "run_times": {"this_calculation": ["revPBE relaxation in a fixed cell for the elastic constants, 5 runs (2 atoms, 19,800 k-points, spin-polarised, 1 step): 18 to 53 s each on 16 vCPUs, summing to 2.7 min."]}}